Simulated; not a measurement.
{"material": "amorphous Sc₀.₆Mg₀.₄O₁.₃ on InGaSb₂", "family": "amorphous insulators on silicon, germanium and other cubic channels", "design": {"channel": "InGaSb2", "host": "Sc", "guest": "Mg", "share": 0.4, "nitrogen": 0}, "what": "one cell of amorphous Sc₀.₆Mg₀.₄O₁.₃", "formula": "Mg20Sc30O65", "method": "Quenched from the melt with the learned potential PET-MAD, which also gave the vibrations, and relaxed with its cell in r²SCAN (our DFT code). The gap with vibrations is from one snapshot, so its difference from the gap at rest is noisy. A gap is at Γ. It passes over one filled level for every 20 anions, and up to as many empty ones that are spread over fewer than ten atoms. The optical permittivity is from r²SCAN in VASP.", "check_against_measurements": {"summary": "This method failed its check, against internal photoemission from one group on 12 channels and photoemission from seven groups on silicon. Between channels, a change in the insulator's conduction edge over the channel's valence edge was 0.68 eV off (root mean square), where 0.5 was allowed and predicting no change gives 0.70. A change of insulator was 0.69 eV off for electrons, against 0.64, and 0.87 for holes, against 0.92. Without silica, both were about twice as far off as predicting no change. Against internal photoemission, the conduction edges of insulators other than silica lay 0.5 eV too low on silicon, on average, and 0.5 eV too high on germanium. Barriers for holes were 0.7 eV too high on average, and Al₂O₃'s and HfO₂'s on silicon 0.9 to 2.3 eV too high. Nine of the alloy channels weren't compared, SiGe among them. The channel's gap, which the barrier for electrons subtracts, is unchecked, as are the density, the permittivity and the bonds.", "properties": {}}, "caveats": ["By our own rule, a cell is partly crystallised if its cations' strongest Bragg peak is over half a perfect crystal's. Glassy ones have 0.15 to 0.4 of it, and some lie between.", "The hybrid's gaps of these glasses can miss those of real films by about 2 eV either way. Silica's is 9.9 eV against a measured 8.9 (Afanas'ev and Stesmans, 2000)."], "quench_ps": 14.4, "partly_crystallised": false, "density_g_cm3": 3.429, "optical_permittivity_zz": 3.684, "gap_ev": {"r2scan": 4.406, "hse06": 5.507, "dielectric_dependent_pbe0": 6.456, "dielectric_dependent_pbe0_with_vibrations": 6.192}, "cations": {"Mg": {"anions_around": 4.9, "median_bond_angstrom": 2.044}, "Sc": {"anions_around": 5.733, "median_bond_angstrom": 2.097}}, "largest_force_left_ev_angstrom": 0.029, "structure_from_learned_potential": {"lattice_angstrom": [[11.173, 0.0, 0.0], [0.0, 11.173, 0.0], [0.0, 0.0, 11.173]], "sites_fractional": [["Mg", 0.6435, 0.478, 0.3221], ["O", 0.5868, 0.9888, 0.9459], ["O", 0.842, 0.2377, 0.0462], ["O", 0.6754, 0.1337, 0.7685], ["O", 0.8908, 0.9532, 0.3531], ["O", 0.759, 0.8471, 0.8059], ["Mg", 0.8951, 0.1208, 0.2925], ["Mg", 0.4065, 0.1925, 0.3465], ["O", 0.5911, 0.2303, 0.0524], ["Sc", 0.4571, 0.4315, 0.4971], ["O", 0.7236, 0.3494, 0.8586], ["O", 0.1813, 0.9303, 0.2859], ["Sc", 0.1279, 0.2652, 0.195], ["Sc", 0.1977, 0.9384, 0.8974], ["Sc", 0.2775, 0.9955, 0.1423], ["O", 0.6784, 0.4728, 0.132], ["O", 0.9658, 0.7324, 0.211], ["Sc", 0.6117, 0.9588, 0.7611], ["Sc", 0.245, 0.2382, 0.8865], ["O", 0.6957, 0.8802, 0.1756], ["Sc", 0.6722, 0.2306, 0.4266], ["Mg", 0.6649, 0.4778, 0.6731], ["O", 0.0339, 0.2236, 0.3489], ["O", 0.0067, 0.5113, 0.4125], ["Mg", 0.0837, 0.8522, 0.6559], ["Mg", 0.5429, 0.385, 0.9463], ["O", 0.2114, 0.6492, 0.3329], ["O", 0.8313, 0.1792, 0.5237], ["O", 0.2806, 0.0875, 0.9836], ["O", 0.8344, 0.7374, 0.5053], ["O", 0.4335, 0.2458, 0.8752], ["O", 0.0948, 0.2721, 0.0123], ["Sc", 0.0194, 0.9061, 0.2153], ["O", 0.0909, 0.903, 0.0494], ["Sc", 0.5387, 0.9504, 0.5051], ["Sc", 0.8684, 0.6742, 0.8267], ["O", 0.4364, 0.5174, 0.0291], ["O", 0.8456, 0.7085, 0.0003], ["O", 0.5886, 0.7311, 0.9856], ["Mg", 0.3454, 0.7581, 0.6658], ["Mg", 0.1245, 0.4603, 0.0118], ["O", 0.5301, 0.327, 0.3635], ["Sc", 0.2932, 0.0319, 0.6145], ["O", 0.535, 0.7954, 0.6914], ["O", 0.5242, 0.4868, 0.7886], ["O", 0.781, 0.3771, 0.3727], ["Sc", 0.3366, 0.4914, 0.7529], ["Mg", 0.9126, 0.9394, 0.8213], ["O", 0.152, 0.6321, 0.0523], ["O", 0.7201, 0.6281, 0.738], ["Mg", 0.8237, 0.5897, 0.1385], ["Mg", 0.1641, 0.0903, 0.3848], ["Sc", 0.018, 0.42, 0.7086], ["Sc", 0.7758, 0.8008, 0.3304], ["O", 0.3891, 0.3457, 0.6397], ["Mg", 0.2355, 0.3006, 0.564], ["O", 0.3816, 0.8479, 0.4982], ["O", 0.2645, 0.1604, 0.2372], ["Sc", 0.9414, 0.3316, 0.4552], ["Sc", 0.1863, 0.5608, 0.496], ["Mg", 0.0258, 0.7436, 0.0105], ["O", 0.058, 0.0548, 0.8571], ["Sc", 0.0687, 0.5783, 0.2318], ["O", 0.8578, 0.4331, 0.6121], ["O", 0.6242, 0.5492, 0.5062], ["O", 0.231, 0.4156, 0.8765], ["O", 0.382, 0.5985, 0.5643], ["O", 0.9425, 0.2654, 0.7937], ["O", 0.5462, 0.0854, 0.3942], ["O", 0.4851, 0.561, 0.3127], ["O", 0.9553, 0.9831, 0.6585], ["O", 0.4544, 0.0128, 0.1565], ["O", 0.1502, 0.9693, 0.5186], ["O", 0.1759, 0.475, 0.6512], ["O", 0.3588, 0.6616, 0.8197], ["Sc", 0.9825, 0.12, 0.0064], ["Sc", 0.2207, 0.8196, 0.4245], ["O", 0.6274, 0.3108, 0.6039], ["Sc", 0.7111, 0.1517, 0.9462], ["Sc", 0.5006, 0.6814, 0.447], ["Sc", 0.7319, 0.8577, 0.9994], ["O", 0.961, 0.5162, 0.8502], ["O", 0.7309, 0.1596, 0.2665], ["Sc", 0.5421, 0.608, 0.1288], ["Sc", 0.5498, 0.6639, 0.8207], ["O", 0.4723, 0.0497, 0.6606], ["O", 0.223, 0.1665, 0.7186], ["O", 0.4131, 0.7251, 0.154], ["O", 0.0591, 0.2825, 0.5853], ["O", 0.0131, 0.7898, 0.8235], ["O", 0.1848, 0.4347, 0.1877], ["O", 0.0172, 0.0879, 0.1737], ["O", 0.8365, 0.0112, 0.967], ["Mg", 0.3196, 0.5125, 0.2707], ["Mg", 0.715, 0.2991, 0.1605], ["O", 0.9552, 0.48, 0.1025], ["O", 0.6112, 0.8155, 0.4082], ["Sc", 0.0418, 0.1365, 0.6954], ["O", 0.6948, 0.9506, 0.5919], ["Mg", 0.6138, 0.029, 0.2364], ["O", 0.2899, 0.418, 0.4253], ["Mg", 0.8497, 0.9956, 0.5247], ["Mg", 0.7132, 0.7738, 0.6297], ["Sc", 0.7818, 0.2595, 0.6915], ["Mg", 0.4621, 0.1173, 0.0047], ["O", 0.2468, 0.8965, 0.7309], ["O", 0.7585, 0.6232, 0.3012], ["O", 0.3249, 0.8594, 0.9938], ["O", 0.1607, 0.7251, 0.5646], ["Mg", 0.4881, 0.863, 0.0659], ["Sc", 0.8797, 0.3823, 0.9479], ["O", 0.2987, 0.1559, 0.4799], ["Sc", 0.5021, 0.2237, 0.7107], ["Sc", 0.3186, 0.6744, 0.0068], ["Sc", 0.8298, 0.5677, 0.4639]]}, "structure_after_r2scan": {"lattice_angstrom": [[11.162, -0.052, 0.11], [-0.052, 11.139, -0.074], [0.11, -0.074, 11.198]], "sites_fractional": [["Mg", 0.6394, 0.4783, 0.338], ["O", 0.589, 0.9933, 0.9496], ["O", 0.8381, 0.2588, 0.0358], ["O", 0.6727, 0.1352, 0.7687], ["O", 0.89, 0.9522, 0.3525], ["O", 0.7601, 0.8513, 0.8113], ["Mg", 0.8956, 0.1158, 0.2883], ["Mg", 0.4119, 0.1835, 0.3447], ["O", 0.5907, 0.2397, 0.0543], ["Sc", 0.4583, 0.4271, 0.5055], ["O", 0.7129, 0.3587, 0.8426], ["O", 0.1758, 0.9281, 0.2834], ["Sc", 0.1327, 0.2559, 0.1956], ["Sc", 0.2008, 0.9392, 0.9006], ["Sc", 0.2818, 0.9902, 0.1433], ["O", 0.7011, 0.4799, 0.091], ["O", 0.9567, 0.73, 0.2246], ["Sc", 0.616, 0.9575, 0.7618], ["Sc", 0.2482, 0.2365, 0.8881], ["O", 0.6967, 0.8739, 0.1798], ["Sc", 0.6735, 0.2283, 0.425], ["Mg", 0.6634, 0.4742, 0.6802], ["O", 0.035, 0.214, 0.348], ["O", 0.0087, 0.5067, 0.411], ["Mg", 0.0838, 0.8524, 0.6552], ["Mg", 0.5399, 0.391, 0.9458], ["O", 0.2167, 0.6458, 0.3342], ["O", 0.8293, 0.1791, 0.5182], ["O", 0.2832, 0.0866, 0.9876], ["O", 0.8408, 0.7294, 0.5022], ["O", 0.4347, 0.2471, 0.8789], ["O", 0.1074, 0.2699, 0.0168], ["Sc", 0.0179, 0.9033, 0.2049], ["O", 0.0938, 0.8859, 0.0448], ["Sc", 0.5406, 0.9473, 0.5095], ["Sc", 0.8595, 0.6846, 0.8185], ["O", 0.4389, 0.5209, 0.0387], ["O", 0.8496, 0.7157, 0.9978], ["O", 0.5899, 0.735, 0.9811], ["Mg", 0.3414, 0.7574, 0.667], ["Mg", 0.1231, 0.4535, 0.0175], ["O", 0.5313, 0.3248, 0.3636], ["Sc", 0.2952, 0.0317, 0.615], ["O", 0.5302, 0.7991, 0.69], ["O", 0.5168, 0.491, 0.7888], ["O", 0.7812, 0.3771, 0.3683], ["Sc", 0.3298, 0.4947, 0.7533], ["Mg", 0.9163, 0.943, 0.825], ["O", 0.1569, 0.6287, 0.0547], ["O", 0.7136, 0.6333, 0.7304], ["Mg", 0.8336, 0.6087, 0.1435], ["Mg", 0.1663, 0.0872, 0.3879], ["Sc", 0.0111, 0.4156, 0.7173], ["Sc", 0.7829, 0.7953, 0.3337], ["O", 0.3862, 0.3443, 0.6457], ["Mg", 0.2361, 0.2981, 0.5657], ["O", 0.3823, 0.8443, 0.492], ["O", 0.2678, 0.1553, 0.2399], ["Sc", 0.9452, 0.3255, 0.456], ["Sc", 0.1843, 0.5572, 0.4978], ["Mg", 0.0325, 0.7301, 0.9908], ["O", 0.0619, 0.0551, 0.861], ["Sc", 0.0718, 0.5777, 0.233], ["O", 0.8586, 0.4292, 0.6099], ["O", 0.6178, 0.5461, 0.5092], ["O", 0.2268, 0.4148, 0.876], ["O", 0.3791, 0.5961, 0.5688], ["O", 0.938, 0.2545, 0.7877], ["O", 0.5529, 0.0797, 0.396], ["O", 0.4872, 0.559, 0.3077], ["O", 0.9544, 0.9842, 0.6599], ["O", 0.4581, 0.0165, 0.1606], ["O", 0.1519, 0.9678, 0.5199], ["O", 0.1681, 0.4763, 0.6546], ["O", 0.3544, 0.6646, 0.8249], ["Sc", 0.9765, 0.1421, 0.9972], ["Sc", 0.219, 0.8174, 0.4219], ["O", 0.6242, 0.3084, 0.6004], ["Sc", 0.7088, 0.1579, 0.9444], ["Sc", 0.4912, 0.6795, 0.4445], ["Sc", 0.7345, 0.8627, 0.0006], ["O", 0.9418, 0.5213, 0.8489], ["O", 0.7336, 0.1595, 0.2604], ["Sc", 0.5498, 0.6151, 0.1314], ["Sc", 0.5458, 0.6681, 0.8177], ["O", 0.4737, 0.0488, 0.6601], ["O", 0.2257, 0.1668, 0.7194], ["O", 0.4233, 0.7328, 0.1584], ["O", 0.0601, 0.2788, 0.5836], ["O", 0.0115, 0.789, 0.8149], ["O", 0.1831, 0.4299, 0.193], ["O", 0.0117, 0.0868, 0.1593], ["O", 0.8341, 0.0217, 0.9673], ["Mg", 0.3217, 0.5018, 0.2737], ["Mg", 0.7162, 0.303, 0.1633], ["O", 0.9589, 0.4924, 0.1044], ["O", 0.6194, 0.8021, 0.4276], ["Sc", 0.0448, 0.1346, 0.6965], ["O", 0.6979, 0.9488, 0.594], ["Mg", 0.6185, 0.026, 0.2362], ["O", 0.2919, 0.4158, 0.4301], ["Mg", 0.8521, 0.9969, 0.5255], ["Mg", 0.7005, 0.7652, 0.6074], ["Sc", 0.781, 0.2585, 0.6891], ["Mg", 0.463, 0.1227, 0.0102], ["O", 0.2459, 0.8974, 0.7315], ["O", 0.7499, 0.6166, 0.2995], ["O", 0.3287, 0.8605, 0.9978], ["O", 0.1626, 0.7248, 0.5637], ["Mg", 0.4924, 0.8677, 0.0633], ["Sc", 0.8359, 0.4228, 0.9659], ["O", 0.3029, 0.1534, 0.4802], ["Sc", 0.5023, 0.2232, 0.713], ["Sc", 0.3244, 0.6748, 0.0138], ["Sc", 0.8344, 0.5593, 0.4616]]}, "run_times": ["r²SCAN and HSE06 on the channel's crystal in our DFT code (8 atoms): 296 s on 16 vCPUs (Intel Xeon).", "melt, quench and vibrations of the glass with PET-MAD, 6 runs (115 atoms): 2,374 to 2,617 s each on 4 vCPUs (AMD EPYC).", "r²SCAN relaxation of the glass in our DFT code, 6 runs (115 atoms): 91 to 563 s each on 16 vCPUs (AMD EPYC, Intel Xeon).", "levels of the glass in our DFT code, once with HSE06 and twice with dielectric-dependent PBE0, 6 runs (115 atoms): 310 to 725 s each on 16 vCPUs (AMD EPYC, Intel Xeon).", "melt and quench of the insulator on the channel with PET-MAD, 10 runs (284 atoms): 1,223 to 1,966 s each on 16 vCPUs (AMD EPYC).", "r²SCAN relaxation of the stack in our DFT code, 10 runs (284 atoms): 447 to 1,170 s each on 16 vCPUs (AMD EPYC, Intel Xeon)."]}